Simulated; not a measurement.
{"formula": "Zr5Ag0.214Al0.786Sb3", "space_group": "P6_3/mcm", "property": "random alloy", "of": {"alloy": "Zr5Ag1-xAlxSb3", "x": 0.786}, "method": {"name": "r²SCAN on a special quasirandom cell of 126 atoms, at 0 K and without the entropy of mixing", "program": "The DFT code, and icet 4.0 for the arrangement", "known_error": "We have no test on such alloys, and in our tests on eight alloys of two metals, the mixing energy missed the measured or fitted one by 17 meV per atom on average, and by 48 in Cu–Au."}, "notes": ["In our tests two codes' mixing energies differed by up to 1.3 meV per atom, which here would be 0.07 eV in the interaction parameter.", "The cell holds only 3 Ag atoms, so it is a rough stand-in for a random alloy.", "The distances are means over each shared site's 8 nearest atoms."], "caution": "Some of these results are doubtful; see the notes after them.", "values": {"mixing_energy_meV_per_atom": -1.3, "interaction_parameter_eV_per_shared_site": -0.069, "formation_energy_eV_per_atom": -0.784, "net_spin_moment_μB_per_atom": 0.0, "density_g_per_cm3": 7.51, "volume_Å3_per_atom": 21.28, "volume_above_vegards_law_percent": 0.0, "mean_nearest_neighbour_distances_Å": {"Zr–Ag": 2.83, "Zr–Al": 2.77, "Ag–Ag": 3.01, "Ag–Al": 2.89, "Al–Al": 2.94}}, "structure": {"cell": {"a": 8.692, "c": 5.855}, "sites": [["Zr", "4d", "1/3", "2/3", 0], ["Zr", "6g", 0.2723, 0, 0.25], [{"Ag": 0.214, "Al": 0.786}, "2b", 0, 0, 0], ["Sb", "6g", 0.6145, 0, 0.25]], "relaxed_in": "r²SCAN", "starting_structure": "one between the relaxed Zr5AgSb3 and Zr5AlSb3, both begun in the structure of Zr5AgSb3, which is a calculated one from the Materials Project"}, "ground_state": {"method": "r²SCAN", "program": "dft", "energy_above_hull_meV_per_atom": 0}, "notes_on_the_results": {"notes": ["The mixing energy takes the end members on the cell's own k-points, and would be −1.3 meV per atom with them on their usual meshes. In our tests on small cells of metals, the k-points left errors of up to 4 meV per atom in the mixing energy.", "Neither end member was found to have moments, and the cell was started with parallel spins on Ag. Another cell, which was started without spin, gave a mixing energy of −1.3 meV per atom, at x = 0.786. No other start was tried, so a lower state may exist.", "The cell ended with next to no moment.", "The structure is the supercell's average, in Zr5AgSb3's symmetry, and the atoms lie up to 0.07 Å from its sites. A learned potential took the relaxation's first steps, and DFT finished it.", "The formation energy is relative to ω-Zr (lower in r²SCAN than its usual form), fcc Ag, fcc Al and rhombohedral Sb."]}, "run_times": {"this_property": ["r²SCAN single point, 4 runs (18 atoms): from 15 s (96 k-points, light settings) to 30 s (96 k-points, spin-polarised, light settings) on 4 vCPUs (AMD EPYC), summing to 90 s.", "r²SCAN single point (18 atoms, 324 k-points): 11 s on 16 vCPUs (AMD EPYC).", "r²SCAN relaxation (18 atoms, 175 k-points, 4 steps): 15 s on 16 vCPUs (AMD EPYC).", "r²SCAN single point with band energies (18 atoms, 175 k-points, bands at 78 k-points): 15 s on 16 vCPUs (AMD EPYC).", "r²SCAN single point with density of states (18 atoms, 80 k-points, 640-point k-mesh for the density of states): 13 s on 16 vCPUs (AMD EPYC).", "r²SCAN+SOC single point with density of states (18 atoms, 80 k-points, 640-point k-mesh for the density of states): 43 s on 16 vCPUs (AMD EPYC).", "The learned potential PET-MAD, first guess at the structure, which DFT may not use (18 atoms): 24 s on 4 vCPUs (AMD EPYC).", "r²SCAN single point, 4 runs (18 atoms): from 14 s (96 k-points, light settings) to 23 s (96 k-points, spin-polarised, light settings) on 4 vCPUs (AMD EPYC), summing to 77 s.", "r²SCAN single point, 5 runs: from 12 s (18 atoms, 324 k-points) to 9.2 min (126 atoms, 48 k-points) on 16 vCPUs (AMD EPYC), summing to 19 min.", "r²SCAN relaxation, 2 runs: 11 s (18 atoms, 175 k-points, 5 steps) and 10 min (126 atoms, 3×3×3 k-mesh, 6 steps) on 16 vCPUs.", "r²SCAN relaxation, 2 runs (126 atoms, 3×3×3 k-mesh, spin-polarised, 6 steps): 9.4 to 12 min each on 32 vCPUs (AMD EPYC).", "r²SCAN single point with band energies (18 atoms, 175 k-points, bands at 78 k-points): 23 s on 16 vCPUs (AMD EPYC).", "The learned potential PET-OMat, relaxations of the shaken end members, with the choice of their supercell (126 atoms): 41 s on 4 vCPUs (AMD EPYC).", "icet and the learned potential PET-OMat, search for a special quasirandom structure, and its relaxation to start DFT from (126 atoms): 57 s on 4 vCPUs (AMD EPYC).", "Together these used 20 vCPU-hours.", "Of these, the runs added for a random alloy's supercell (methods run: r²SCAN, a learned potential) used 20 vCPU-hours.", "A calculation may also rest on runs that weren't added for it.", "Its runs, timed or not, include those on its pure end members."]}}